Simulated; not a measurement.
{"formula": "CuMgO2", "space_group": "P2_1/m", "property": "relaxed structure and formation energy", "method": {"name": "r²SCAN", "program": "dft", "known_error": "On oxides and halides in our tests, it missed measured formation enthalpies by 0.07 eV per atom and volumes by 1% on average. Its competing phases and elements may have used any of our builds. Put on one zero, their energies agreed within 0.13 meV per atom in nine of ten, but about one magnetic run in fifty ended in another state."}, "notes": ["The hull is built from a list of measured and predicted phases of these elements, in the same method. Most of those were relaxed by a learned potential and then loosely by DFT, which in a few left the potential's cell as it was.", "In our tests the cohesive energies of 22 transition metals missed by 0.4 eV per atom on average, and a compound carries its elements' errors in proportion.", "A label such as Cu1 counts that element's sites, in the structure's order.", "The formation energy is relative to fcc Cu, hcp Mg and O₂ molecules.", "The relaxed crystal is itself among the listed phases, one from the Materials Project.", "Its gap is called direct or indirect in the zone of the magnetic cell, which is twice as large as the crystal's primitive cell and folds its bands.", "r²SCAN can choose the wrong magnetic order, or give one to a crystal that really has none."], "caution": "Some of these results are doubtful; see the notes after them.", "structure": {"cell": {"a": 7.461, "b": 2.854, "c": 7.501, "beta": 97.56}, "sites": [["Cu", "2e", 0.0963, 0.25, 0.2126], ["Cu", "2e", 0.3102, 0.25, 0.942], ["Mg", "2e", 0.5437, 0.25, 0.6743], ["Mg", "2e", 0.8152, 0.25, 0.433], ["O", "2e", 0.022, 0.25, 0.6692], ["O", "2e", 0.3315, 0.25, 0.4583], ["O", "2e", 0.6106, 0.25, 0.2064], ["O", "2e", 0.763, 0.25, 0.8968]], "relaxed_in": "r²SCAN", "before_relaxation": {"source": "a calculated one from the Alexandria database", "space_group": "P2_1/m", "cell": {"a": 7.577, "b": 2.89, "c": 7.609, "beta": 96.27}, "sites": [["Cu", "2e", 0.1008, 0.25, 0.2163], ["Cu", "2e", 0.3118, 0.25, 0.9429], ["Mg", "2e", 0.5423, 0.25, 0.6733], ["Mg", "2e", 0.8162, 0.25, 0.4324], ["O", "2e", 0.0176, 0.25, 0.6657], ["O", "2e", 0.3333, 0.25, 0.4603], ["O", "2e", 0.6159, 0.25, 0.2092], ["O", "2e", 0.7575, 0.25, 0.894]]}}, "values": {"formation_energy_eV_per_atom": -1.804, "energy_above_hull_meV_per_atom": 67, "cohesive_energy_eV_per_atom": 4.63, "band_gap_eV": 1.28, "gap_is_direct": false, "least_direct_gap_eV": 1.3, "density_g_per_cm3": 5.03, "volume_Å3_per_atom": 9.9, "magnetic_order": "antiferromagnetic", "kind_of_order_is_decided_in_this_method": true, "net_moment_μB_per_formula_unit": 0.0, "dimensions_of_bonding": 3, "is_polar": false, "nearest_neighbours_Å": {"Cu–O": 1.95, "Mg–O": 2.03}, "neighbours": {"Cu1": "5 O (2 at 1.95, 2 at 2.01 and 1 at 2.37 Å) [CuO₅ square pyramid]", "Cu2": "6 O (4 at 1.95 to 1.99 and 2 at 2.77 to 2.79 Å) and 1 Cu at 2.74 Å [CuO₄ square, angles 87 to 94°]", "Mg1 and Mg2": "6 O at 2.03 to 2.19 Å [MgO₆ octahedron, angles 85 to 96°]", "O1 and O3": "3 Cu (2 at 1.95 and 1 at 2.77 to 2.79 Å) and 3 Mg at 2.08 to 2.19 Å", "O2": "5 Mg (4 at 2.03 and 1 at 2.11 Å) and 1 Cu at 2.37 Å", "O4": "4 Cu (2 at 1.99 and 2 at 2.01 Å) and 1 Mg at 2.18 Å"}, "shortest_distances_of_other_pairs_Å": {"Cu–Mg": 2.83, "Mg–Mg": 2.85}, "lowest_mixture_of_other_formulas": [{"formula": "CuO", "space_group": "C2/c", "share_of_atoms": 0.5, "formation_energy_eV_per_atom": -0.771, "structure_is_from": "the Materials Project"}, {"formula": "MgO", "space_group": "Fm-3m", "share_of_atoms": 0.5, "formation_energy_eV_per_atom": -2.973, "structure_is_from": "the Materials Project"}], "energy_above_that_mixture_meV_per_atom": 67}, "notes_on_the_results": {"notes": ["DFT reaches this structure both by itself and after a learned potential has taken the relaxation's first steps. No distortion of lower symmetry was looked for, except any that an order of spins or orbitals brings, so the crystal may be unstable against one.", "Through its 5 O, Cu1 shares edges with 3 Cu and 5 Mg, and corners with 4 Cu (Cu–O–Cu 91 to 163°) and 3 Mg. Through its 6 O, Cu2 shares edges with 5 Cu and 5 Mg, and corners with 4 Cu (Cu–O–Cu 91 to 163°) and 4 Mg. Through its 6 O, Mg1 shares edges with 5 Cu and 7 Mg, and corners with 3 Cu and 2 Mg (Mg–O–Mg 174°). Through its 6 O, Mg2 shares edges with 5 Cu and 7 Mg, and corners with 4 Cu and 2 Mg (Mg–O–Mg 174°).", "Another structure of this formula, one from the Materials Project in space group Cmme, lies 29 meV per atom below the crystal. That structure has a formation energy of −1.834 eV per atom and 9.4 Å³ per atom, and is listed with 8 atoms in its primitive cell. On its own mesh of k-points, that structure's gap is 0.7 eV in r²SCAN (a full calculation may find another magnetic order, and a gap that differs by about 1 eV).", "Without a U, the gap in r²SCAN of a compound with moments on an open d shell can be several times too narrow."]}, "run_times": {"relaxation_and_ground_state": ["The learned potential PET-MAD, first guess at the structure, which DFT may not use (16 atoms): 16 s on 4 vCPUs (AMD EPYC).", "r²SCAN single point, 14 runs (16 atoms): from 11 s (84 k-points, light settings) to 23 s (84 k-points, spin-polarised, light settings) on 4 vCPUs (AMD EPYC), summing to 3.9 min.", "r²SCAN single point, 25 runs (spin-polarised): from 6 s (32 atoms, 42 k-points, light settings) to 18 s (16 atoms, 256 k-points) on 16 vCPUs (AMD EPYC), summing to 4.6 min.", "r²SCAN relaxation, 4 runs (spin-polarised): from 10 s (16 atoms, 56 k-points, 5 steps) to 19 s (16 atoms, 108 k-points, 7 steps) on 16 vCPUs (AMD EPYC), summing to 57 s.", "r²SCAN single point with band energies, 3 runs (32 atoms, 120 k-points, spin-polarised): from 22 s (bands at 15 k-points) to 40 s (bands at 93 k-points) on 16 vCPUs (AMD EPYC), summing to 88 s.", "Together these used 2.1 vCPU-hours."]}}